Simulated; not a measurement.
{"formula": "Sn2O3", "space_group": "R-3", "property": "lattice thermal conductivity", "of": {"temperature_K": 600}, "method": {"name": "the phonons' Boltzmann equation with three-phonon, four-phonon and isotope scattering, and wave-like tunnelling between branches, on forces from r²SCAN+rVV10", "program": "The DFT code, phono3py 4.13 and FourPhonon 1.3, with our own scripts for the force constants", "known_error": "In our test of r²SCAN+rVV10 near 300 K on 14 crystals of layers or chains, and none of molecules, it was typically a factor of 1.4 from the measured value, and mostly too high."}, "notes": ["The conductivity is a mean over directions, for the perfect lattice as it is at 0 K, whether or not that survives to this temperature.", "The force constants were fitted to the forces in 142 randomly displaced supercells, with Born charges found by perturbation theory with r²SCAN.", "The strongest bonds set the cubic forces' share, which says little of a loosely held atom.", "The carriers' medians are weighted by the heat that each mode carries, and that of the free path needn't be the product of the other two. These medians follow whichever modes still carry the heat, so more scattering can raise them.", "Branches are counted from the lowest at each wavevector.", "The phonons' mesh has 1,089 wavevectors, and a listed mode's share of the heat is that of all its equivalent wavevectors together. The modes nearest Γ also stand for the longer waves that the mesh misses, so their shares, and those of the lowest frequencies, depend on the mesh.", "Tunnelling between branches is in the conductivity, and is left out of the shares of the heat and of the medians.", "The grains' walls are taken to scatter every phonon.", "An element's sites are numbered in the order in which the structure lists them.", "Wavevectors q are in the reciprocal axes of the conventional cell.", "The values leave out spin–orbit coupling.", "The remaining notes are on the crystal's structure and ground state.", "The gap in r²SCAN+rVV10 is typically 20 to 30% too narrow, by our tests."], "caution": "Some of these results are doubtful; see the notes after them.", "values": {"conductivity_W_per_m_K": 8.7, "conductivity_by_axis_W_per_m_K": null, "isotopically_pure_conductivity_W_per_m_K": 8.7, "conductivity_in_100_nm_grains_W_per_m_K": 4.6, "frequency_below_which_heat_is_carried_in_100_nm_grains_cm-1": {"50%": 59, "90%": 141}, "percent_of_heat_by_the_lowest_three_branches_in_100_nm_grains": 83, "lattice_thermal_diffusivity_mm2_per_s": 3.7, "isochoric_heat_capacity_MJ_per_m3_K": 2.31, "heat_carriers": {"median_free_path_nm": 81, "median_speed_km_per_s": 2.9, "median_lifetime_ps": 26, "percent_of_heat_capacity_that_carries_half_the_heat": 0.84}, "frequency_below_which_heat_is_carried_cm-1": {"50%": 39, "90%": 103}, "percent_of_heat_by_frequency_cm-1": {"0 to 40": 53, "40 to 60": 16, "60 to 80": 12, "80 to 100": 8, "100 to 120": 4, "120 to 140": 1, "140 to 160": 1, "over 160": 4}, "percent_of_heat_by_branch": {"1": 17, "2": 28, "3": 45, "4": 2, "5": 0, "6": 1, "7 to 30": 6}, "modes_that_carry_the_most_heat": [{"branch": 3, "at": "q = (1/11, 0, 0)", "equivalent_wavevectors": 6, "frequency_cm-1": 34, "speed_km_per_s": 5.1, "lifetime_ps": 72, "percent_of_heat": 6.3}, {"branch": 3, "at": "q = (1/11, 0, 1/3)", "equivalent_wavevectors": 6, "frequency_cm-1": 36, "speed_km_per_s": 4.9, "lifetime_ps": 69, "percent_of_heat": 4.5}, {"branch": 3, "at": "q = (0, 1/11, 1/3)", "equivalent_wavevectors": 6, "frequency_cm-1": 35, "speed_km_per_s": 4.9, "lifetime_ps": 60, "percent_of_heat": 4.0}, {"branch": 2, "at": "q = (1/11, 0, 0)", "equivalent_wavevectors": 6, "frequency_cm-1": 20, "speed_km_per_s": 3.0, "lifetime_ps": 100, "percent_of_heat": 3.1}, {"branch": 2, "at": "q = (0, 1/11, 1/3)", "equivalent_wavevectors": 6, "frequency_cm-1": 22, "speed_km_per_s": 2.9, "lifetime_ps": 93, "percent_of_heat": 2.2}, {"branch": 3, "at": "q = (1/11, 0, 2/3)", "equivalent_wavevectors": 6, "frequency_cm-1": 38, "speed_km_per_s": 4.5, "lifetime_ps": 46, "percent_of_heat": 2.0}, {"branch": 3, "at": "q = (0, 1/11, 2/3)", "equivalent_wavevectors": 6, "frequency_cm-1": 37, "speed_km_per_s": 4.5, "lifetime_ps": 44, "percent_of_heat": 1.9}, {"branch": 2, "at": "q = (1/11, 0, 1/3)", "equivalent_wavevectors": 6, "frequency_cm-1": 21, "speed_km_per_s": 2.9, "lifetime_ps": 81, "percent_of_heat": 1.9}], "heat_capacity_weighted_anharmonic_linewidth_percent_of_frequency": 2.6, "cubic_forces_at_classical_thermal_displacements_percent_of_harmonic": 22, "four_phonon_percent_of_heat_carrying_phonons_scattering": 8, "tunnelling_percent_of_conductivity": 3}, "structure": {"cell": {"a": 5.314, "c": 20.602}, "sites": [["Sn", "6c", 0, 0, 0.1072], ["Sn", "6c", 0, 0, 0.3331], ["O", "18f", 0.0009, 0.3472, 0.0541]], "relaxed_in": "r²SCAN+rVV10", "starting_structure": "a calculated one from the Open Quantum Materials Database"}, "ground_state": {"method": "r²SCAN+rVV10", "program": "dft", "energy_above_hull_meV_per_atom": 85, "magnetic_order": "none"}, "notes_on_the_results": {"notes": ["The values by direction aren't settled, since the mesh of phonons is too coarse for them.", "The conductivity would be 10% higher without four-phonon scattering, and 7% lower in the relaxation-time approximation.", "Our own correction for the longest sound waves, which phono3py's mesh samples poorly, gives 11% of the conductivity.", "Tunnelling isn't calculated again for the mean values without four-phonon scattering, with one isotope of each element and in grains, but is held at 0.28 W/(m K).", "By the fitted force constants, the lowest optical mode at Γ is 117 cm⁻¹, moving the atoms mostly perpendicular to c, with 97% of its kinetic energy on Sn (95% on Sn1); and the lowest mode of the waves that double the cell, at q = (0, 0, 3/2), is 22 cm⁻¹, moving the atoms mostly perpendicular to c, with 83% of its kinetic energy on Sn (43% on Sn2 and 40% on Sn1) and 17% on O. Under 40 cm⁻¹ the fit can be off by tens of cm⁻¹, and can hide a weak instability.", "A separate calculation of its harmonic spectrum, by frozen waves, found no imaginary mode at its own wavevectors.", "The remaining notes are on the crystal's structure and ground state.", "Only estimates put some other structures of this formula higher, so one may still be lower. They rest partly on a stored DFT result in the DFT code's r²SCAN, shifted by a fit to the scale of the DFT code's r²SCAN+rVV10, and partly on a structure that a learned potential relaxed, and DFT didn't."]}, "run_times": {"this_property": ["Drawing of randomly displaced supercells: 1 s on 4 vCPUs (Intel Xeon).", "r²SCAN+rVV10 single point, 138 runs: from 6 s (30 atoms, 2×2×2 k-mesh) to 63 s (50 atoms, 12 k-points) on 4 vCPUs, summing to 59 min.", "r²SCAN+rVV10 single point, 8 runs: from 4 s (40 atoms, 2×2×2 k-mesh) to 13 s (50 atoms, 6 k-points) on 16 vCPUs, summing to 67 s.", "r²SCAN DFPT permittivity and Born charges with their ground state (10 atoms, 81 k-points, further k-points of its own for the field's response): 30 s on 4 vCPUs (Intel Xeon Platinum 8259CL).", "phono3py and FourPhonon, phonon Boltzmann transport with three-phonon scattering and randomly sampled four-phonon processes, after a fit of force constants to given forces (10 atoms, 1,089 three-phonon q-points): 3.2 min on 16 vCPUs (Intel Xeon).", "Together these used 5.1 vCPU-hours."]}}